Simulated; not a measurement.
{"title": "A matched pair for the selective deposition of HfO₂: HfCl₄, with SiH₃(nBu) as the inhibitor, on W(110) and on SiO₂", "precursor": "HfCl₄ [hafnium tetrachloride]", "inhibitor": "SiH₃(nBu) [butylsilane]", "series": ["Selective deposition: HfCl₄ [hafnium tetrachloride], after each inhibitor, on two surfaces. The first is bare W(110), and the second is amorphous SiO₂ with 4.1 OH per nm²"], "method": "Plane-wave PAW DFT, on periodic slabs. Learned potentials quenched any glass and proposed the poses and paths, and r²SCAN+rVV10 refined the lowest, so it gives the structures, bond lengths and charges. The other functionals' energies are single points on those structures, with hybrids only where the slab has a gap. A lower pose or path may exist, and only a few sorts of first reaction were searched. On a layer those were up to three sorts at what is left of the surface, and one attack on the inhibitor.", "known_errors": "Such calculations failed our test of whether they predict a measured selectivity. A kinetic rule, which we fixed beforehand, turned their energies into a call of growth on one surface, on the other, or with no selectivity. It was right for 22 of 50 published cases (44%), where always saying “no selectivity” is right for 25. Of the 25 selective cases it got 6 and had 3 backwards, and it called 9 of the other 25 selective. Where all the functionals agreed it was right for 19 of 38. On 24 further cases it got 11, as does that same guess. This tests the slabs, the energies and that rule together, and says nothing of any one energy's accuracy. The simpler comparisons of rates that are given here weren't tested themselves, and neither they nor the methods' agreement should be read as a forecast of whether or where a film grows. Each surface is one small, ideal patch, which is taken to stay as it is. A rate is that of the most reactive site that was found, however scarce, so a face with few such sites can seem as reactive as one with many. Steps, grain boundaries, dirt, later reactions, the precursor's decomposition in the gas and the growth of nuclei are left out, so a ratio of first steps' rates isn't a film's selectivity. This method's transition states missed our check against measurements: r²SCAN+rVV10 put 18 of 19, mostly of small molecules on silicon and metals, lower against the gas than experiments do, and was off by 0.38 eV on average (76% of their mean size, or 3.7 decades in a rate at 250 °C), and rev-vdW-DF2 by 0.30 eV (59%). A second check judged r²SCAN+rVV10's mean errors by pass marks that we fixed beforehand. Its measurements are mostly of small molecules, and its desorptions mostly of weakly bound ones, near 200 K. The 55 free-energy barriers to desorption from metals were 22% off, mostly too high, which passes, but is no better than guessing one value for all (rev-vdW-DF2 was 30% off, mostly too low, and misses). Without Au and Ag r²SCAN+rVV10's error is 32%, which would miss. The 31 on bare oxides and graphite were 18% off, which passes (rev-vdW-DF2 was 29% off, and misses). The 20 prefactors of desorption were 1.5 decades off, mostly too high, which only just passes, but is no better than guessing one value for all. The 16 free-energy barriers to a first reaction on metals were 26% off, mostly too low, which misses (rev-vdW-DF2 was 26% off, mostly too low, and misses). The 14 free-energy barriers to a layer's decomposition on metals were 51% off, mostly too high, which misses, and is no better than guessing one value for all (rev-vdW-DF2 was 50% off, and misses). The worst was four times too high, in a perfect layer that left its fragments no free site, and 3 more layers gave no value. The 10 chances that a precursor reacts at a collision were 4.2 decades off, too high in 8, which misses, and is no better than guessing one value for all (rev-vdW-DF2 was 4.0 decades off, too high in 8, and misses). About half of those references are our estimates from the dose that saturates a face, whereas the calculation is for its best site. The 12 chances that H₂ or CH₄ reacts at a collision with a metal were 1.6 decades off, too high in 12, which passes (rev-vdW-DF2 was 1.0 decades off, too high in 10, and passes). The 43 full layers' densities were 27% off, which misses. On metals the outcome was right for 42 of 43 molecules that react on heating, and 18 of 27 that leave whole, which misses. Another 5 of its slowest cases hadn't ended. No rate was checked for a precursor of Mo, Ru or Hf, on a native oxide, or for any precursor on a layer. The SiO₂ slab isn't in its lowest form. The values here count from the slab as it was prepared, unless they say otherwise.", "definitions": "Energies are electronic ones, in eV, with no zero-point term. A binding energy, a top and a reaction energy count from the surface and the molecule apart, and are negative where they lie lower. A reaction's top is its highest saddle, or what stands in for one, and its products may lie higher still. Its barrier is that top above the whole molecule's bound state, as it's given. No barrier was searched between that state and the gas or a path's start, so the desorption barrier is taken as the binding's size. A reaction's values are those of the site where its path was followed, and its product may lie lower at another. A table of the fastest reaction's rates takes each method's own fastest at each temperature. But on a layer each reaction's way in from the gas was followed too, and gives the top where it's the harder step. A layer's loss counts from the intact layer, with any co-reactant apart. It's that of one of the better-held molecules, so a weaker one may go sooner, and the last ones later. A method that has no value for it is given r²SCAN+rVV10's in the fates. Those and the uptakes are a freshly dosed layer's, before any co-reactant. A star marks what is bound to the surface, and ·H a molecule or ligand that has taken up a hydrogen.", "rates": {"about": "Rates are by transition-state theory, from each named method's energies on r²SCAN+rVV10's structures, with a value for each temperature. The spread is the range of the methods' logarithms. rev-vdW-DF2 and optB88-vdW are close kin, so their agreement shows little. Gases are ideal, with their translation, rigid rotation, symmetry number and spin. Calculated vibrations are r²SCAN+rVV10's harmonic ones, of the whole molecule and of the surface's light atoms that it engages. A small imaginary one counts as real, and any under 50 cm⁻¹ is raised to that. Vibrations from the clean face are r²SCAN+rVV10's harmonic ones for the same sort of state without the inhibitor, so they leave out any entropy that crowding takes. Estimated vibrations come from a rule of ours, which turns a gas's rigid motions into soft vibrations and is fitted to calculated ones, so their prefactors are only typical ones. On 919 calculated states, most of them outside that fit, it misses the free energy's thermal part by 12% on average (about 13-fold in a rate at 280 °C), and by far more with bulky ligands, so it's shifted to match a like calculated state where there is one. Every site is taken to cover 0.2 nm², to match the calculated one, to ignore its neighbours and to trap each molecule that strikes it while it's empty. Desorption follows from that by detailed balance. “At once” marks a constant over kT/h, about 10¹³ s⁻¹, where this theory fails and no spread is given. A reaction's rate is how fast an unreacted site is converted for good, if that were its only reaction. A product can fall back until its by-product leaves, or until a further step uses it up, which is assumed to take a second. Only the time that a site spends unreacted is counted, so a rate can exceed that step's. A reaction with no barrier, whose product lies below the bound molecule, is taken straight from the gas, with no wait as that molecule, so its rate is an upper limit. An H atom that splits off an arriving molecule on a metal is assumed not to return. The rate includes the wait for a molecule, so it can't exceed the collisions, and methods that all reach that limit may still differ on the barrier. Tunnelling, other conformers and a weakly bound molecule's free gliding are left out, so the spread isn't the whole error. These are single steps on an ideal face, and not rates of growth.", "celsius": [150, 250, 350], "pressures_Pa": {"precursor": 10, "inhibitor": 100}}, "surfaces": {"W(110)": {"is": "bare W(110)", "work_function_eV": {"r²SCAN+rVV10": 4.99}}, "SiO₂": {"is": "amorphous SiO₂ with 4.1 OH per nm²", "note": "This is one patch of 1.5 nm² of one glass, whose sites differ from each other and from other patches'. It has strained small rings, and hollows about 5 Å deep.", "slab's_band_edges_from_the_vacuum_eV": {"r²SCAN+rVV10": {"highest_filled": -8.15, "lowest_empty": -1.93}, "HSE06-D3(BJ)": {"highest_filled": -9.09, "lowest_empty": -1.75}}}}, "precursor_on_the_clean_surfaces": {"W(110)": {"cell": "1.13 nm², 64 atoms before the gas, 3×3 k-points and 510 eV", "whole_molecule": {"held_by": "4 bonds between its Hf and the face's W and 3 bonds between its Cl and the face's W", "shortest_distances_Å": {"its Hf to the face's W": 2.76, "its Cl to the face's W": 2.51}, "its_most_stretched_bond": "Hf–Cl, by 10%", "bader_charge_of_the_bound_molecule_e": -0.65, "binding_energy_eV": {"r²SCAN+rVV10": -3.09, "rev-vdW-DF2": -2.74, "optB88-vdW": -2.7, "spread": "0.39 eV (13%)"}, "vibrations": "calculated", "desorption": {"log10_prefactor_per_second_at_250_C": 17.4, "log10_rate_constant_per_second": {"r²SCAN+rVV10": [-18.1, -11.3, -6.7], "rev-vdW-DF2": [-14.0, -8.0, -3.9], "optB88-vdW": [-13.5, -7.6, -3.6], "spread": [4.6, 3.7, 3.1]}}}, "fastest_reaction_by_r²SCAN+rVV10_at_250_C": {"equation": "HfCl₄ → HfCl₃* + Cl*", "doubts": ["Some of these results are doubtful; see the notes after them."], "sort": "scission of its Hf–Cl bond", "lengths_at_its_top_Å": {"Hf–Cl, parting": 3.27}, "bader_charge_of_the_gas's_atoms_at_its_end_e": -1.16, "reaction_energy_eV": {"rev-vdW-DF2": -2.66, "optB88-vdW": -2.48}, "vibrations": "calculated", "log10_prefactor_per_second_at_250_C": 12.2, "notes_on_the_results": {"doubts": ["By r²SCAN+rVV10 at 250 °C its product mostly falls back, so its rate rests on the assumed further step, and would be higher if that is quicker, as when its parts move apart on the metal or one of them desorbs."]}}}, "SiO₂": {"cell": "1.45 nm², 101 atoms before the gas, 1×1 k-points and 540 eV", "whole_molecule": {"held_by": "2 bonds between its Hf and the face's O and 2 hydrogen bonds between its Cl and the face's H", "shortest_distances_Å": {"its Hf to the face's O": 2.32, "its Cl to the face's H": 2.36}, "its_most_stretched_bond": "Hf–Cl, by 6%", "bader_charge_of_the_bound_molecule_e": -0.04, "binding_energy_eV": {"r²SCAN+rVV10": -1.32, "rev-vdW-DF2": -1.03, "optB88-vdW": -1.28, "HSE06-D3(BJ)": -1.36, "ωB97M-V": -1.44, "spread": "0.41 eV (31%)"}, "vibrations": "calculated", "desorption": {"log10_prefactor_per_second_at_250_C": 17.4, "log10_rate_constant_per_second": {"r²SCAN+rVV10": [3.0, 5.7, 7.6], "rev-vdW-DF2": [6.4, 8.5, 9.9], "optB88-vdW": [3.5, 6.2, 8.0], "HSE06-D3(BJ)": [2.5, 5.4, 7.3], "ωB97M-V": [1.6, 4.6, 6.7], "spread": [4.8, 3.9, 3.2]}}}, "fastest_reaction_by_r²SCAN+rVV10_at_250_C": {"equation": "O–H* + HfCl₄ → O–HfCl₃* + HCl", "sort": "exchange of its Cl with the face's O–H", "lengths_at_its_top_Å": {"O–H, parting": 1.39, "H–Cl, forming": 1.43, "Hf–O, forming": 2.1}, "reaction_energy_with_the_by_product_in_the_gas_eV": {"r²SCAN+rVV10": -0.56, "rev-vdW-DF2": -0.43, "optB88-vdW": -0.59, "HSE06-D3(BJ)": -0.66, "ωB97M-V": -0.67, "spread": "0.24 eV (43%)"}, "desorption_barrier_of_the_by_product_eV": {"r²SCAN+rVV10": 0.5, "rev-vdW-DF2": 0.4, "optB88-vdW": 0.49, "HSE06-D3(BJ)": 0.43, "ωB97M-V": 0.49, "spread": "0.10 eV (20%)"}, "vibrations": "calculated", "log10_prefactor_per_second_at_250_C": 12.5}}}, "inhibitor_on_the_clean_surfaces": {"W(110)": {"cell": "1.13 nm², 64 atoms before the gas, 3×3 k-points and 510 eV", "whole_molecule": {"held_by": "3 bonds between its Si and the face's W and 3 bonds between its H and the face's W", "shortest_distances_Å": {"its Si to the face's W": 2.5, "its H to the face's W": 1.79}, "its_most_stretched_bond": "Si–H, by 20%", "bader_charge_of_the_bound_molecule_e": -0.71, "binding_energy_eV": {"r²SCAN+rVV10": -3.58, "rev-vdW-DF2": -3.04, "optB88-vdW": -2.85, "spread": "0.73 eV (20%)"}, "vibrations": "calculated", "desorption": {"log10_prefactor_per_second_at_250_C": 18.7, "log10_rate_constant_per_second": {"r²SCAN+rVV10": [-24.1, -15.9, -10.4], "rev-vdW-DF2": [-17.7, -10.7, -6.0], "optB88-vdW": [-15.4, -8.9, -4.5], "spread": [8.7, 7.0, 5.9]}}}, "fastest_reaction_by_r²SCAN+rVV10_at_250_C": {"equation": "SiH₃(nBu) → SiH₂(nBu)* + H*", "doubts": ["Some of these results are doubtful; see the notes after them."], "sort": "scission of its Si–H bond", "bader_charge_of_the_gas's_atoms_at_its_end_e": -0.95, "reaction_energy_eV": {"r²SCAN+rVV10": -3.84, "rev-vdW-DF2": -3.27, "optB88-vdW": -3.07, "spread": "0.77 eV (20%)"}, "vibrations": "calculated", "notes_on_the_results": {"doubts": ["No barrier was found on the path to its product, so its rate is an upper limit.", "Its reaction energy is that of a lower form of the product, to which no way was calculated."]}}, "other_reactions": [{"equation": "SiH₃(nBu) → C₄H₁₁Si* + H*, by C–H scission", "doubts": ["Some of these results are doubtful; see the notes after them."], "r²SCAN+rVV10": {"reaction_energy_eV": -3.52}, "notes_on_the_results": {"doubts": ["Another proposed path, which might be lower, came to nothing in DFT."]}}]}, "SiO₂": {"cell": "1.45 nm², 101 atoms before the gas, 1×1 k-points and 540 eV", "whole_molecule": {"held_by": "1 dihydrogen bond between its H and the face's H", "shortest_distances_Å": {"its H to the face's H": 1.78}, "bader_charge_of_the_bound_molecule_e": 0.04, "binding_energy_eV": {"r²SCAN+rVV10": -0.71, "rev-vdW-DF2": -0.67, "optB88-vdW": -0.94, "HSE06-D3(BJ)": -0.83, "ωB97M-V": -0.77, "spread": "0.27 eV (38%)"}, "vibrations": "calculated", "desorption": {"log10_prefactor_per_second_at_250_C": 17.3, "log10_rate_constant_per_second": {"r²SCAN+rVV10": [10.2, 11.6, 12.5], "rev-vdW-DF2": [10.6, 11.9, 12.8], "optB88-vdW": [7.4, 9.3, 10.6], "HSE06-D3(BJ)": [8.7, 10.4, 11.5], "ωB97M-V": [9.5, 11.0, 12.0], "spread": [3.2, 2.6, 2.2]}}}, "fastest_reaction_by_r²SCAN+rVV10_at_250_C": {"equation": "O–H* + SiH₃(nBu) → O–SiH₂(nBu)* + H₂", "sort": "exchange of its H with the face's O–H", "lengths_at_its_top_Å": {"O–H, parting": 1.18, "Si–H, parting": 1.71, "H–H, forming": 1.04, "Si–O, forming": 1.85}, "reaction_energy_with_the_by_product_in_the_gas_eV": {"r²SCAN+rVV10": -1.33, "rev-vdW-DF2": -1.31, "optB88-vdW": -1.63, "HSE06-D3(BJ)": -1.35, "ωB97M-V": -1.4, "spread": "0.32 eV (24%)"}, "desorption_barrier_of_the_by_product_eV": {"r²SCAN+rVV10": 0.03, "rev-vdW-DF2": 0.04, "optB88-vdW": 0.05, "HSE06-D3(BJ)": 0.05, "ωB97M-V": 0.04, "spread": "0.02 eV"}, "vibrations": "calculated", "log10_prefactor_per_second_at_250_C": 11.2}}}, "inhibitor_layers": {"W(110)": {"form": "a layer of SiC₄H₁₁ from SiH₃(nBu), held by Si–W bonds (SiH₃(nBu) → SiC₄H₁₁* + ½ H₂)", "molecules_in_the_cell": 7, "molecules_per_nm2": 4.7, "height_Å": 7.7, "bonds_to_the_face": {"Si–W": {"for_each_molecule": 3.0, "mean_Å": 2.53}}, "share_of_the_face_hidden_from_above": 0.98, "widest_opening_from_above_Å": 0.8, "widest_opening_with_one_missing_Å": 2.1, "energy_of_adding_the_first_eV": {"r²SCAN+rVV10": -2.89, "rev-vdW-DF2": -2.52, "optB88-vdW": -2.39, "spread": "0.50 eV (17%)"}, "loss_by_heat": {"equation": "C₄H₁₁Si* → C₄H₉* + H₂Si*", "doubts": ["Some of these results are doubtful; see the notes after them."], "reaction_energy_eV": {"r²SCAN+rVV10": 1.71, "rev-vdW-DF2": 1.58, "optB88-vdW": 1.59, "spread": "0.13 eV (8%)"}, "vibrations": "calculated and estimated", "log10_rate_of_crossing_its_top_per_molecule_per_second": {"r²SCAN+rVV10": [-12.3, -7.4, -4.1], "rev-vdW-DF2": [-10.6, -6.0, -2.9], "optB88-vdW": [-10.8, -6.2, -3.1], "spread": [1.7, 1.4, 1.2]}, "notes_on_the_results": {"doubts": ["By r²SCAN+rVV10 at 250 °C its product mostly falls back, so its rate of crossing is an upper limit on its decomposing by this path.", "A stretch of its way has no located saddle, and a higher one may lie there.", "In C₄H₁₁Si* → C₄H₉* + H₂Si* nothing was followed to the gas. Its products lie where the path ended, which may be far above their lowest places. So the molecule may decompose nearly as fast as it crosses that top."]}}, "notes_on_the_results": {"doubts": ["With one more molecule, other bonds changed as DFT relaxed it, so a denser layer of further products may form."]}}, "SiO₂": {"no_layer": "No layer was built, since by r²SCAN+rVV10 the whole molecule leaves within a second even at 100 °C, and no reaction that was found would leave a lasting product within an hour at 1 kPa and up to 400 °C."}}, "precursor_on_a_full_layer": {"W(110)": {"whole_molecule": {"held_by": "no bond or hydrogen bond, going by distances", "shortest_distances_Å": {"its Hf to an inhibitor's H": 2.85}, "height_of_its_Hf_above_the_undisturbed_layer's_highest_heavy_atom_Å": 2.6, "bader_charge_of_the_bound_molecule_e": 0.0, "binding_energy_eV": {"r²SCAN+rVV10": -0.36, "rev-vdW-DF2": -0.31, "optB88-vdW": -0.49, "spread": "0.18 eV (50%)"}, "vibrations": "estimated", "desorption": {"log10_rate_constant_per_second": {"r²SCAN+rVV10": ["at once", "at once", "at once"], "rev-vdW-DF2": ["at once", "at once", "at once"], "optB88-vdW": [12.0, 12.9, "at once"]}}}}}, "precursor_on_a_layer_with_one_molecule_missing": {"W(110)": {"whole_molecule": {"held_by": "no bond or hydrogen bond, going by distances", "shortest_distances_Å": {"its Hf to an inhibitor's H": 2.85}, "height_of_its_Hf_above_the_undisturbed_layer's_highest_heavy_atom_Å": -0.6, "bader_charge_of_the_bound_molecule_e": -0.02, "binding_energy_eV": {"r²SCAN+rVV10": -0.65, "rev-vdW-DF2": -0.57, "optB88-vdW": -0.85, "spread": "0.28 eV (43%)"}, "vibrations": "estimated", "desorption": {"log10_prefactor_per_second_at_250_C": 16.5, "log10_rate_constant_per_second": {"r²SCAN+rVV10": [10.1, 11.3, 12.1], "rev-vdW-DF2": [11.1, 12.1, 12.8], "optB88-vdW": [7.6, 9.3, 10.5], "spread": [3.5, 2.8, 2.3]}}}, "notes_on_the_results": {"doubts": ["The search met a form of the layer that lies 0.20 eV below the one that it was given, and its energies count from that."]}}}, "comparison": {"about": "These are calculated steps on ideal slabs, and no forecast of whether or where a film grows, even where the methods agree. A rule that we built on such steps called 22 of 50 published cases of selective deposition rightly (44%), where always saying “no selectivity” gets 25. What follows comes from the same states as the rates above. The precursor's uptake is how often an empty site gains it for at least a second. Where the bound molecule stays that long, every collision is assumed to count, less any that a calculated saddle before that state turns back. Otherwise it's the collisions times the chance of its likeliest reaction that leaves its central atom there. It has a range where a product can fall back or carry that atom off, or where the whole molecule, if it ignored its neighbours, would fill most sites but leaves within a second, as the further step that uses that state up takes a second or no time. Where r²SCAN+rVV10 has a by-product leave within that second, its calculated exit is the further step, and gives no range. By our own criterion the inhibitor stays where a lone molecule takes the layer's form within 100 s at 100 Pa, and then can't return to the gas within a second. A form that loses an H to a metal, or an acidic one to a bare metallic nitride's N or a metal's adsorbed O (whose hop to the metal is assumed), stays instead unless it's over 0.2 eV uphill in free energy, with that H adsorbed or gone as H₂ at 0.1 Pa, and always where we lack the H's energy. The layer is then taken to be complete, unless heat removes one of its molecules, or takes one over the top of a scission on a metal (other than a β hydrogen's), within a second, which may only thin it, and the precursor then has no rate. Nor has it where a form that wouldn't last crosses such a top, or loses one of two fragments other than H, sooner than it returns to the gas. Otherwise, where no form stays the surface is taken to be clean, though a few molecules may still break there, and where only another form does, whose layer wasn't calculated, the precursor has no rate. A layer is full by our own cut-off on what a further molecule gains, and a missing molecule's site is as it was before the inhibitor came. Further bonds, cross-links and reactions of a molecule's leftover ligands are left out, and only a few sorts of loss were searched. A form that has given off a by-product is assumed not to return, though on a hydroxylated oxide it might, by taking a neighbouring OH's proton.", "the_inhibitor's_fate": {"W(110)": {"r²SCAN+rVV10": ["stays", "stays", "stays"], "rev-vdW-DF2": ["stays", "stays", "stays"], "optB88-vdW": ["stays", "stays", "stays"]}, "SiO₂": {"r²SCAN+rVV10": ["reacts too slowly to stay", "reacts too slowly to stay", "reacts too slowly to stay"], "rev-vdW-DF2": ["reacts too slowly to stay", "reacts too slowly to stay", "reacts too slowly to stay"], "optB88-vdW": ["reacts too slowly to stay", "reacts too slowly to stay", "reacts too slowly to stay"], "HSE06-D3(BJ)": ["reacts too slowly to stay", "reacts too slowly to stay", "reacts too slowly to stay"], "ωB97M-V": ["reacts too slowly to stay", "reacts too slowly to stay", "reacts too slowly to stay"]}}, "log10_of_the_precursor's_uptake_on_W(110)_over_that_on_SiO₂": {"without the inhibitor": {"r²SCAN+rVV10": [0.0, 0.0, 0.0], "rev-vdW-DF2": [0.1, 0.4, 1.0], "optB88-vdW": [0.0, 0.0, 0.1], "spread": [0.1, 0.4, 1.0]}}, "at_250_C": {"the inhibitor": "By r²SCAN+rVV10, on W(110) the inhibitor stays, and on SiO₂ it reacts too slowly to stay. On W(110) each of its molecules keeps a reactive group on its Si, whose further reactions are left out. On W(110) no rate is given for the layer's loss by H₂O.", "without the inhibitor": "By r²SCAN+rVV10, on W(110) the precursor binds by 3.1 eV and stays, and is assumed to be taken up at every collision, which is an upper limit, as any barrier on its way in is left out. On SiO₂ the precursor is taken up by reacting (O–H* + HfCl₄ → O–HfCl₃* + HCl), at about 10^4 s⁻¹. Its calculated uptake is within tenfold on the two by all 3 methods. It's over 1 s⁻¹ on both by all 3 methods."}}}